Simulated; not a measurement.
{"formula": "Y4MgRu2Zn", "space_group": "R-3m", "property": "electric field gradients and quadrupole couplings", "method": {"name": "r²SCAN", "program": "dft", "known_error": "In our tests on 74 crystals, 83 quadrupole couplings of various elements lay typically 10% from the measured ones, and within 25% four times in five, though small ones can be far off."}, "notes": ["The gradients are for atoms at rest. Vzz is the tensor's principal value of largest size. A coupling is the size of eQVzz/h, for the isotope's tabulated quadrupole moment Q (Stone, IAEA, INDC(NDS)-0833, 2021). A site's number counts its element's sites in the structure's order."], "caution": "Some of these results are doubtful; see the notes after them.", "values": {"sites": {"Y1": {"Vzz_1e21_V_per_m2": 0.48, "asymmetry": 0.0}, "Y2": {"Vzz_1e21_V_per_m2": -0.78, "asymmetry": 0.0}, "Mg": {"Vzz_1e21_V_per_m2": -0.26, "asymmetry": 0.0, "isotope": "25Mg", "quadrupole_coupling_size_MHz": 1.23, "highest_NQR_line_MHz": 0.369}, "Ru": {"Vzz_1e21_V_per_m2": -0.56, "asymmetry": 0.0, "isotope": "101Ru", "quadrupole_coupling_size_MHz": 6.24, "highest_NQR_line_MHz": 1.87}, "Zn": {"Vzz_1e21_V_per_m2": 0.61, "asymmetry": 0.0, "Vzz_axis": "along c (towards a neighbouring Y)", "isotope": "67Zn", "quadrupole_coupling_size_MHz": 1.81, "highest_NQR_line_MHz": 0.543}}}, "structure": {"cell": {"a": 4.957, "c": 24.353}, "sites": [["Y", "6c", 0, 0, 0.1275], ["Y", "6c", 0, 0, 0.3778], ["Mg", "3a", 0, 0, 0], ["Ru", "6c", 0, 0, 0.2517], ["Zn", "3b", 0, 0, 0.5]], "relaxed_in": "r²SCAN", "starting_structure": "a calculated one from the Alexandria database"}, "ground_state": {"method": "r²SCAN", "program": "dft", "energy_above_hull_meV_per_atom": 61, "magnetic_order": "none"}, "notes_on_the_results": {"notes": ["At Y1, Y2, Mg and Ru, a coarser mesh of k-points may change the gradient by up to a quarter, or by 0.04 × 10²¹ V/m² where it is small."]}, "run_times": {"this_property": ["r²SCAN single point with electric field gradients, 2 runs (8 atoms): 12 s (1,323 k-points) and 17 s (2,704 k-points) on 16 vCPUs (AMD EPYC)."]}}